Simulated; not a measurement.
{"material": "amorphous Hf₀.₉Al₀.₁O₁.₉₅ on monolayer WSe₂", "family": "amorphous insulators on monolayer channels", "design": {"channel": "WSe2", "host": "Hf", "guest": "Al", "share": 0.1, "nitrogen": 0}, "what": "one periodic stack of amorphous Hf₀.₉Al₀.₁O₁.₉₅ and monolayer WSe₂, with two interfaces", "formula": "Al4Hf36W12H8O82Se24", "method": "A stack is periodic, with one perfect trigonal prismatic sheet of 12 formula units between the two faces of a film of the insulator. The film was melted and quenched alone by the learned potential PET-MAD, with every mass set to 25 u, and four hydrogens on each face, which extra anions balance (two H₂O in an oxide). Restraints kept it within 21 Å, the anions apart, and each hydrogen on an anion near its face. That potential, with D3's dispersion, laid the sheet on the film and set the stack's height. Then r²SCAN+rVV10 relaxed its atoms for up to about eight steps at Γ, and r²SCAN at one other k-point lined up the sheet and the film's middle by the potentials at their atoms. The insulator's edges are medians over 6 cells of the glass alone, which PET-MAD quenched and r²SCAN relaxed. They are from PBE0 with 1/ε∞ of exact exchange, in one snapshot of PET-MAD's zero-point and 300 K vibrations. The sheet is cut from the 2H crystal, as r²SCAN+rVV10 relaxes that. Its edges are the free sheet's in HSE06, each moved as spin–orbit coupling moves r²SCAN's. The code is our DFT code, but for the crystal, the spin–orbit shifts and the glass's ε∞, which are VASP's.", "check_against_measurements": {"summary": "This method failed its check, against 20 barriers for holes by photoemission on MoS₂ and WS₂ of one or more layers. A change of insulator was 1.31 eV off (root mean square), where 0.5 was allowed and predicting no change gives 1.28. The values were 1.0 eV off, and the worst, one each of TiO₂ and ZnO, 2.5 eV. Three changes of channel on silica were 0.95 eV off, against 0.57. Six conduction edges by internal photoemission were from 0.4 eV too low to 1.4 eV too high. These figures are from before hydrogen was tethered to the anions in the melt. The channel's gap, which the barrier for electrons subtracts, is unchecked, as are the density, the permittivity and the bonds.", "properties": {}}, "caveats": ["The barriers rest on the dipoles of the film's faces, which the potential and the assumed amount of hydrogen set, and the standard errors leave that out. The potential feels no long-range field, and nothing keeps a film unpolarised. So a stack's barriers are for the film's middle, between faces whose own can differ by 2 eV. An insulator that is grown on a sheet may meet it quite differently, and its screening of the sheet's gap isn't included.", "A stack has a gap if r²SCAN gives it over 0.3 eV at its one k-point. The others are averaged in, and the mean is unsound if they are the majority.", "By our own rule, a cell is partly crystallised if its cations' strongest Bragg peak is over half a perfect crystal's. Glassy ones have 0.15 to 0.4 of it, and some lie between.", "The hybrid's gaps of these glasses can miss those of real films by about 2 eV either way. Silica's is 9.9 eV against a measured 8.9 (Afanas'ev and Stesmans, 2000).", "The quick quench leaves defects in some films, such as molecules of water, or silicon with under four anions."], "this_stack": {"electron_barrier_ev": 1.539, "hole_barrier_ev": 2.765, "r2scan_gap_at_one_k_point_ev": 2.275}, "mean_of_all_stacks": {"electron_barrier_ev": 1.352, "hole_barrier_ev": 2.952, "percent_with_a_gap": 100.0}, "partly_crystallised": false, "strongest_bragg_peak_of_the_cations": 0.277, "closest_pair_across_without_hydrogen": {"atoms": "Se–O", "angstrom": 2.98}, "hydrogens_on_no_anion": 0, "oxygens_with_two_or_more_hydrogens": 0, "quench_ps": 13.8, "structure_from_learned_potential": {"lattice_angstrom": [[11.424, 0.0, 0.0], [-5.712, 9.894, 0.0], [0.0, 0.0, 24.483]], "sites_fractional": [["W", 0.1712, 0.656, 0.0672], ["Se", 0.8376, 0.322, 0.9985], ["Se", 0.8376, 0.3216, 0.1343], ["W", 0.3376, 0.9886, 0.0674], ["Se", 0.0051, 0.6547, 0.9983], ["Se", 0.0037, 0.656, 0.1344], ["W", 0.1711, 0.1563, 0.0666], ["Se", 0.8371, 0.8207, 0.9975], ["Se", 0.8391, 0.8224, 0.1328], ["W", 0.3361, 0.4879, 0.0679], ["Se", 0.0054, 0.1567, 0.9982], ["Se", 0.0026, 0.1544, 0.1339], ["W", 0.5035, 0.8224, 0.0668], ["Se", 0.1717, 0.4896, 0.9991], ["Se", 0.1695, 0.4886, 0.1354], ["W", 0.5041, 0.3234, 0.0677], ["Se", 0.1725, 0.9899, 0.9986], ["Se", 0.1694, 0.988, 0.1339], ["W", 0.6716, 0.6552, 0.0666], ["Se", 0.3382, 0.3233, 0.9994], ["Se", 0.3365, 0.3214, 0.1356], ["W", 0.838, 0.9882, 0.0652], ["Se", 0.5021, 0.6541, 0.0007], ["Se", 0.5056, 0.6563, 0.1349], ["W", 0.6718, 0.1554, 0.0666], ["Se", 0.3375, 0.8229, 0.9991], ["Se", 0.338, 0.8227, 0.1354], ["W", 0.838, 0.4889, 0.0666], ["Se", 0.504, 0.1568, 0.0003], ["Se", 0.5057, 0.156, 0.1351], ["W", 0.0045, 0.8214, 0.0655], ["Se", 0.6704, 0.4882, 0.999], ["Se", 0.6722, 0.49, 0.1349], ["W", 0.0045, 0.3227, 0.0666], ["Se", 0.6696, 0.9882, 0.998], ["Se", 0.6725, 0.9878, 0.1329], ["Hf", 0.1535, 0.9831, 0.4084], ["Hf", 0.0706, 0.7429, 0.6651], ["O", 0.2215, 0.2789, 0.7378], ["Hf", 0.9819, 0.62, 0.4689], ["Hf", 0.6353, 0.2085, 0.2881], ["Hf", 0.8304, 0.1225, 0.3977], ["O", 0.4588, 0.596, 0.5396], ["O", 0.6844, 0.1123, 0.3437], ["O", 0.4267, 0.6276, 0.7709], ["O", 0.774, 0.7741, 0.4818], ["O", 0.6829, 0.0278, 0.5458], ["O", 0.3438, 0.1033, 0.5653], ["O", 0.9879, 0.5121, 0.3948], ["O", 0.7061, 0.8204, 0.581], ["O", 0.9973, 0.9869, 0.5523], ["Hf", 0.4612, 0.021, 0.8041], ["Hf", 0.6435, 0.9431, 0.6266], ["O", 0.773, 0.5614, 0.4397], ["O", 0.3157, 0.5915, 0.677], ["Hf", 0.3511, 0.9316, 0.6054], ["O", 0.3842, 0.1641, 0.6759], ["O", 0.5679, 0.1773, 0.4899], ["O", 0.5296, 0.0872, 0.8767], ["O", 0.3099, 0.8212, 0.7953], ["O", 0.0623, 0.3875, 0.6801], ["Hf", 0.6901, 0.8923, 0.4966], ["Hf", 0.1566, 0.4768, 0.4236], ["O", 0.0206, 0.5315, 0.806], ["O", 0.1885, 0.1229, 0.4693], ["Hf", 0.8807, 0.5128, 0.3263], ["Hf", 0.6047, 0.7506, 0.8043], ["Hf", 0.7764, 0.2298, 0.5337], ["O", 0.1802, 0.2451, 0.5626], ["Hf", 0.3654, 0.7519, 0.7224], ["O", 0.7719, 0.8732, 0.2433], ["O", 0.3384, 0.8773, 0.5213], ["Hf", 0.7158, 0.5728, 0.7174], ["O", 0.6041, 0.6994, 0.8791], ["O", 0.8025, 0.3857, 0.2649], ["Al", 0.2989, 0.095, 0.3033], ["O", 0.5496, 0.0653, 0.6296], ["O", 0.9622, 0.6828, 0.5424], ["O", 0.151, 0.9032, 0.6153], ["O", 0.6374, 0.9766, 0.432], ["O", 0.814, 0.0864, 0.666], ["O", 0.2147, 0.9291, 0.3393], ["O", 0.6368, 0.4435, 0.6367], ["O", 0.2013, 0.7078, 0.6065], ["Hf", 0.1645, 0.0822, 0.5978], ["Hf", 0.3887, 0.2004, 0.4935], ["Hf", 0.7048, 0.9697, 0.2886], ["Hf", 0.6983, 0.352, 0.4379], ["O", 0.4126, 0.0305, 0.2769], ["O", 0.4992, 0.8274, 0.3068], ["O", 0.3272, 0.8828, 0.6845], ["O", 0.3507, 0.0518, 0.4332], ["O", 0.7103, 0.3577, 0.358], ["O", 0.524, 0.3577, 0.4404], ["Hf", 0.0143, 0.1985, 0.7075], ["O", 0.3764, 0.8485, 0.3917], ["O", 0.5285, 0.4324, 0.7414], ["O", 0.8662, 0.6974, 0.6363], ["Hf", 0.8691, 0.7916, 0.5612], ["O", 0.9093, 0.1076, 0.3188], ["O", 0.2068, 0.1458, 0.3527], ["Hf", 0.325, 0.6864, 0.5399], ["Hf", 0.9437, 0.4507, 0.7264], ["Hf", 0.5896, 0.2396, 0.6715], ["O", 0.1211, 0.8894, 0.7323], ["O", 0.9044, 0.0545, 0.7609], ["O", 0.5897, 0.1276, 0.7419], ["Hf", 0.5823, 0.5386, 0.4788], ["Hf", 0.3857, 0.4669, 0.7135], ["Hf", 0.8105, 0.7551, 0.393], ["O", 0.0319, 0.2693, 0.4146], ["O", 0.4563, 0.8154, 0.5962], ["O", 0.2139, 0.5029, 0.5765], ["O", 0.0917, 0.0888, 0.6703], ["O", 0.7374, 0.3008, 0.6036], ["Al", 0.3032, 0.4178, 0.5547], ["O", 0.9728, 0.9361, 0.3678], ["O", 0.7008, 0.5799, 0.5484], ["O", 0.7344, 0.7072, 0.7739], ["O", 0.0159, 0.791, 0.4338], ["O", 0.1426, 0.0662, 0.2618], ["O", 0.3758, 0.4218, 0.6302], ["O", 0.955, 0.259, 0.5383], ["O", 0.8727, 0.0387, 0.4637], ["O", 0.3386, 0.0924, 0.7949], ["Al", 0.1586, 0.5394, 0.6386], ["O", 0.1488, 0.6781, 0.2867], ["O", 0.5921, 0.6372, 0.6788], ["O", 0.5759, 0.8777, 0.7039], ["O", 0.4403, 0.3807, 0.5301], ["O", 0.8803, 0.2617, 0.7524], ["O", 0.9731, 0.5324, 0.641], ["Hf", 0.099, 0.7453, 0.7884], ["Hf", 0.5019, 0.7557, 0.3872], ["O", 0.7127, 0.858, 0.362], ["O", 0.4781, 0.7769, 0.4753], ["Hf", 0.735, 0.0597, 0.7467], ["O", 0.9278, 0.6394, 0.7349], ["O", 0.1442, 0.6462, 0.719], ["Hf", 0.0602, 0.1991, 0.4933], ["O", 0.8274, 0.4325, 0.5111], ["O", 0.5842, 0.637, 0.4111], ["Hf", 0.2415, 0.1014, 0.7306], ["O", 0.6105, 0.9345, 0.8071], ["O", 0.7952, 0.2439, 0.4458], ["O", 0.8304, 0.6521, 0.3311], ["O", 0.2258, 0.403, 0.4819], ["O", 0.7467, 0.3946, 0.7152], ["O", 0.1566, 0.6117, 0.4794], ["O", 0.4634, 0.2529, 0.2997], ["O", 0.0356, 0.7842, 0.8556], ["Hf", 0.4594, 0.9674, 0.4587], ["Hf", 0.8155, 0.5035, 0.5918], ["Hf", 0.5582, 0.5622, 0.6061], ["O", 0.3186, 0.5842, 0.3804], ["Hf", 0.3266, 0.8479, 0.313], ["O", 0.6748, 0.0916, 0.2407], ["Al", 0.0431, 0.0725, 0.3206], ["H", 0.1542, 0.6273, 0.2562], ["H", 0.7786, 0.7957, 0.2537], ["H", 0.4767, 0.3315, 0.3194], ["H", 0.1157, 0.0277, 0.2257], ["H", 0.5039, 0.1399, 0.899], ["H", 0.9717, 0.4881, 0.8388], ["H", 0.553, 0.6979, 0.9105], ["H", 0.959, 0.792, 0.8663]]}, "structure_after_r2scan": {"lattice_angstrom": [[11.424, 0.0, 0.0], [-5.712, 9.894, 0.0], [0.0, 0.0, 24.483]], "sites_fractional": [["W", 0.1437, 0.5768, 0.069], ["Se", 0.8097, 0.2431, 0.0002], ["Se", 0.8111, 0.2443, 0.1366], ["W", 0.3099, 0.9097, 0.0696], ["Se", 0.9771, 0.5765, 0.0005], ["Se", 0.9765, 0.5764, 0.1371], ["W", 0.1428, 0.0764, 0.0693], ["Se", 0.8093, 0.7428, 0.0005], ["Se", 0.8103, 0.743, 0.1371], ["W", 0.3091, 0.4089, 0.0696], ["Se", 0.9761, 0.0759, 0.0008], ["Se", 0.9751, 0.0765, 0.137], ["W", 0.4766, 0.7438, 0.0692], ["Se", 0.1439, 0.4103, 0.0008], ["Se", 0.1424, 0.4095, 0.1374], ["W", 0.4759, 0.2427, 0.0696], ["Se", 0.1438, 0.9102, 0.001], ["Se", 0.1422, 0.9086, 0.137], ["W", 0.6439, 0.5761, 0.0693], ["Se", 0.3095, 0.2427, 0.0012], ["Se", 0.3092, 0.2424, 0.1379], ["W", 0.8088, 0.9091, 0.069], ["Se", 0.476, 0.5755, 0.0021], ["Se", 0.477, 0.5767, 0.1375], ["W", 0.6436, 0.0772, 0.069], ["Se", 0.3103, 0.7439, 0.0009], ["Se", 0.3099, 0.743, 0.1378], ["W", 0.8103, 0.4098, 0.0687], ["Se", 0.4756, 0.0761, 0.0016], ["Se", 0.4772, 0.0767, 0.1378], ["W", 0.976, 0.7427, 0.0687], ["Se", 0.6425, 0.409, 0.001], ["Se", 0.6439, 0.4092, 0.1376], ["W", 0.9766, 0.2437, 0.0686], ["Se", 0.6428, 0.9103, 0.0007], ["Se", 0.6429, 0.9106, 0.137], ["Hf", 0.1671, 0.0079, 0.4074], ["Hf", 0.0793, 0.7725, 0.6644], ["O", 0.23, 0.3074, 0.738], ["Hf", 0.9927, 0.6498, 0.4708], ["Hf", 0.6686, 0.2414, 0.2863], ["Hf", 0.8455, 0.1433, 0.3955], ["O", 0.4683, 0.6253, 0.5411], ["O", 0.7064, 0.1377, 0.3409], ["O", 0.437, 0.6565, 0.7703], ["O", 0.7829, 0.7994, 0.4825], ["O", 0.6862, 0.057, 0.5436], ["O", 0.3547, 0.133, 0.563], ["O", 0.9881, 0.5347, 0.3986], ["O", 0.7259, 0.8622, 0.5802], ["O", 0.0149, 0.0146, 0.5504], ["Hf", 0.4706, 0.0507, 0.8024], ["Hf", 0.6538, 0.9744, 0.6254], ["O", 0.7845, 0.5905, 0.4398], ["O", 0.325, 0.6198, 0.6764], ["Hf", 0.3607, 0.9621, 0.6046], ["O", 0.3907, 0.1899, 0.674], ["O", 0.5818, 0.2081, 0.4881], ["O", 0.5414, 0.1262, 0.8738], ["O", 0.3218, 0.8501, 0.7933], ["O", 0.0718, 0.4177, 0.6799], ["Hf", 0.7027, 0.9211, 0.4974], ["Hf", 0.1639, 0.5082, 0.4223], ["O", 0.0326, 0.5605, 0.805], ["O", 0.2052, 0.1611, 0.4629], ["Hf", 0.901, 0.5453, 0.3256], ["Hf", 0.6075, 0.7761, 0.808], ["Hf", 0.7886, 0.2588, 0.5316], ["O", 0.1934, 0.2741, 0.5585], ["Hf", 0.3772, 0.7823, 0.7207], ["O", 0.7829, 0.8833, 0.2462], ["O", 0.3495, 0.9055, 0.5216], ["Hf", 0.7244, 0.6024, 0.7178], ["O", 0.5868, 0.7253, 0.8834], ["O", 0.8311, 0.4142, 0.2641], ["Al", 0.277, 0.0507, 0.2938], ["O", 0.5589, 0.095, 0.6285], ["O", 0.9718, 0.7089, 0.5445], ["O", 0.1616, 0.9347, 0.6156], ["O", 0.6507, 0.0002, 0.4305], ["O", 0.8244, 0.1164, 0.6654], ["O", 0.2118, 0.9158, 0.3466], ["O", 0.6423, 0.4638, 0.6351], ["O", 0.2107, 0.737, 0.6066], ["Hf", 0.179, 0.1153, 0.5972], ["Hf", 0.4013, 0.2308, 0.4913], ["Hf", 0.7107, 0.9838, 0.2864], ["Hf", 0.7141, 0.3803, 0.4351], ["O", 0.3361, 0.9491, 0.2605], ["O", 0.5079, 0.8442, 0.307], ["O", 0.339, 0.9131, 0.6837], ["O", 0.3611, 0.0766, 0.4345], ["O", 0.7201, 0.3832, 0.355], ["O", 0.5393, 0.3868, 0.4398], ["Hf", 0.023, 0.2282, 0.7071], ["O", 0.4015, 0.8877, 0.3914], ["O", 0.5357, 0.4582, 0.74], ["O", 0.8735, 0.7243, 0.6371], ["Hf", 0.8809, 0.8211, 0.562], ["O", 0.921, 0.1243, 0.3147], ["O", 0.2166, 0.1428, 0.3409], ["Hf", 0.3366, 0.7161, 0.5401], ["Hf", 0.9523, 0.4799, 0.7257], ["Hf", 0.5989, 0.2676, 0.6706], ["O", 0.1311, 0.9178, 0.7309], ["O", 0.9147, 0.0844, 0.7609], ["O", 0.6002, 0.1573, 0.7408], ["Hf", 0.5972, 0.5672, 0.4781], ["Hf", 0.3929, 0.4941, 0.7134], ["Hf", 0.8236, 0.7818, 0.3944], ["O", 0.043, 0.2984, 0.4125], ["O", 0.4664, 0.8441, 0.5969], ["O", 0.2231, 0.5311, 0.5762], ["O", 0.101, 0.1204, 0.6689], ["O", 0.7508, 0.3277, 0.603], ["Al", 0.3117, 0.4478, 0.5519], ["O", 0.9814, 0.9639, 0.3717], ["O", 0.7113, 0.6091, 0.5492], ["O", 0.7332, 0.7285, 0.7758], ["O", 0.0244, 0.8209, 0.4372], ["O", 0.1167, 0.0259, 0.2588], ["O", 0.3791, 0.4422, 0.6309], ["O", 0.9662, 0.2852, 0.5362], ["O", 0.8858, 0.0654, 0.4642], ["O", 0.3477, 0.1208, 0.793], ["Al", 0.168, 0.5687, 0.6382], ["O", 0.1102, 0.6482, 0.2941], ["O", 0.6011, 0.6626, 0.6765], ["O", 0.5872, 0.908, 0.7024], ["O", 0.4519, 0.4114, 0.5292], ["O", 0.8892, 0.2906, 0.7514], ["O", 0.9821, 0.561, 0.6406], ["Hf", 0.1108, 0.7737, 0.7875], ["Hf", 0.5206, 0.7921, 0.388], ["O", 0.7269, 0.8879, 0.3625], ["O", 0.4905, 0.8074, 0.4769], ["Hf", 0.7447, 0.0872, 0.7459], ["O", 0.9371, 0.6686, 0.7352], ["O", 0.1543, 0.677, 0.7178], ["Hf", 0.0724, 0.2277, 0.4902], ["O", 0.8387, 0.4605, 0.5104], ["O", 0.5909, 0.6641, 0.4116], ["Hf", 0.2493, 0.1291, 0.7293], ["O", 0.6178, 0.9617, 0.806], ["O", 0.8046, 0.266, 0.4434], ["O", 0.8483, 0.6834, 0.3319], ["O", 0.2393, 0.4388, 0.4795], ["O", 0.7561, 0.4248, 0.7141], ["O", 0.1673, 0.642, 0.4792], ["O", 0.4595, 0.2004, 0.2947], ["O", 0.0594, 0.8176, 0.8555], ["Hf", 0.4751, 0.9976, 0.4596], ["Hf", 0.8242, 0.529, 0.5914], ["Hf", 0.561, 0.5779, 0.6057], ["O", 0.3162, 0.6302, 0.3754], ["Hf", 0.3092, 0.8206, 0.317], ["O", 0.6737, 0.1044, 0.2395], ["Al", 0.0451, 0.0758, 0.3155], ["H", 0.1072, 0.616, 0.2572], ["H", 0.7916, 0.8073, 0.2572], ["H", 0.4571, 0.2706, 0.3161], ["H", 0.072, 0.969, 0.2278], ["H", 0.5136, 0.179, 0.8947], ["H", 0.9908, 0.515, 0.8385], ["H", 0.5392, 0.6533, 0.9091], ["H", 0.0107, 0.8311, 0.8842]]}, "definitions": "The barrier for holes is the channel's valence edge less the insulator's, and that for electrons is the insulator's conduction edge less the channel's. By our own rule, the glass's valence edge passes over one filled level for every 20 anions, which in oxides usually puts it 0.2 to 0.7 eV under the highest, and with nitrogen can put it further. Its conduction edge passes over up to as many empty levels that are spread over fewer than ten atoms.", "run_times": ["r²SCAN and HSE06 on the channel in our DFT code, 2 runs (3 to 12 atoms): 24 to 45 s each on 16 vCPUs (AMD EPYC, Intel Xeon).", "melt, quench and vibrations of the glass with PET-MAD, 6 runs (103 atoms): 2,058 to 2,235 s each on 4 vCPUs (AMD EPYC).", "r²SCAN relaxation of the glass in our DFT code, 6 runs (103 atoms): 117 to 565 s each on 16 vCPUs (AMD EPYC, Intel Xeon).", "levels of the glass in our DFT code, once with HSE06 and twice with dielectric-dependent PBE0, 6 runs (103 atoms): 446 to 1,844 s each on 16 vCPUs (AMD EPYC, Intel Xeon).", "melt and quench of the film with PET-MAD, 16 runs (130 atoms): 1,021 to 3,167 s each on 4 vCPUs (AMD EPYC, Intel Xeon).", "relaxation of the sheet on the film with PET-MAD and D3, 16 runs (166 atoms): 396 to 770 s each on 4 vCPUs (AMD EPYC, Intel Xeon).", "r²SCAN+rVV10 relaxation of the stack in our DFT code, 16 runs (166 atoms): 118 to 363 s each on 16 vCPUs (AMD EPYC, Intel Xeon)."]}